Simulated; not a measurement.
{"formula": "TlCu6O8I", "space_group": "Fm-3m", "property": "orbital make-up of the electronic states", "method": {"name": "r²SCAN, with Löwdin's projections of the states", "program": "our DFT code", "known_error": "In our tests on 61 crystals, our DFT code and VASP agreed within 0.05 eV on a centre and 1 point on a share nine times in ten, but another choice of orbitals often changes a share by 10 to 60% of itself, and typically moves a centre by 0.1 eV, or by 0.3 for an early metal's d and 0.7 for a metal's p."}, "notes": ["Our DFT code projects the states on free atoms' orbitals, made orthogonal by Löwdin's method, and our own script averages over energy, so counts and shares are approximate.", "A shell's centre is the mean energy of the middle 80% of its filled states, over all its element's atoms, and its marks are the means around their 10% and 90% points. Its count includes its share of the bonds, so a formally empty shell has one too.", "What a shell has below the lowest energy that is counted, as in the 2s bands of N, O and F, is left out, so its count can be short.", "Energies are from the Fermi level, and states are counted down to −12 eV, or −17 for Tl 6s. A shell may have gaps between its marks, so its centre is a mean and needn't be a level. Weight in a distant band can pull a mark far out, and the centre too.", "Densities of states are of both spins, and are converged to about 5%, except beside narrow peaks and in dips. Those at the Fermi level are averaged over about 0.1 eV, so beside a steep edge they take in its tail.", "The rest of the states lies in shells that aren't named, such as most elements' outer s, or in no orbital, as between the atoms. Most metals' empty p shells aren't projected on, so their neighbours' counts and shares take in part of that weight.", "These states are calculated without spin–orbit coupling, which would split I 5p and Tl 6p.", "The remaining notes are on the crystal's structure and ground state.", "Without a U, r²SCAN can turn an insulating oxide or halide with moments into a metal.", "r²SCAN can give a metal moments that are too large, or that the real one lacks, and can choose the wrong order."], "caution": "The crystal's structure or ground state is in some doubt; see the notes after the results.", "values": {"filled_shells": {"Tl 6s": {"electrons_per_atom": 0.8, "centre_eV": -6.03, "lower_mark_eV": -7.7, "upper_mark_eV": -2.9}, "Tl 6p": {"electrons_per_atom": 0.7, "centre_eV": -4.44, "lower_mark_eV": -6.5, "upper_mark_eV": -1.6}, "Cu 3d": {"electrons_per_atom": 9.2, "centre_eV": -3.1, "lower_mark_eV": -5.6, "upper_mark_eV": -1.6}, "I 5p": {"electrons_per_atom": 5.6, "centre_eV": -2.38, "lower_mark_eV": -4.5, "upper_mark_eV": -0.9}, "O 2p": {"electrons_per_atom": 5.0, "centre_eV": -4.19, "lower_mark_eV": -6.6, "upper_mark_eV": -1.3}}, "states_at_the_fermi_level_per_eV_per_atom": 0.25, "mean_states_per_eV_per_atom_in_ranges_from_the_fermi_level": {"−1.5 to 0 eV": 0.5, "−0.3 to 0 eV": 0.17, "0 to 0.3 eV": 0.25, "0 to 1.5 eV": 0.28}, "shares_at_the_fermi_level_percent": {"O 2p": 53, "Cu 3d": 41, "I 5p": 1, "Tl 6p": 1, "the rest": 5}, "states_at_the_fermi_level_per_eV_per_atom_of_its_element": {"Tl 6s": 0.0, "Tl 6p": 0.03, "Cu 3d": 0.27, "I 5p": 0.038, "O 2p": 0.26}}, "structure": {"cell": {"a": 9.234}, "sites": [["Tl", "4a", 0, 0, 0], ["Cu", "24d", 0, 0.25, 0.25], ["I", "4b", 0.5, 0.5, 0.5], ["O", "32f", 0.145, 0.145, 0.145]], "relaxed_in": "r²SCAN", "starting_structure": "a calculated one, made by putting other elements into a structure from the Materials Project or the Crystallography Open Database and relaxing it with the learned potential PET-OMat"}, "ground_state": {"method": "r²SCAN", "program": "our DFT code", "energy_above_hull_meV_per_atom": 0, "magnetic_order": "ferromagnetic", "kind_of_order_is_decided_in_this_method": false}, "notes_on_the_results": {"notes": ["Within 1.5 eV of the Fermi level the density of states, per eV and atom and averaged over about 0.1 eV, is highest (0.95) at the lower end of that range. Within 1.5 eV of the Fermi level it is lowest (0.098) at the upper end of that range.", "The remaining notes are on the crystal's structure and ground state.", "The magnetic order is undecided, since the lowest states are too close to rank with confidence."]}, "run_times": {"this_property": ["Our DFT code, r²SCAN single point with density of states (16 atoms, 7×7×7 k-mesh, 13×13×13 k-mesh for the density of states, spin-polarised): 24 s on 16 vCPUs (AMD EPYC)."]}}